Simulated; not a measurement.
{"what": "The passage of one H atom through monolayer 1H-WSe₂ with one Se vacancy in the upper face.", "series": ["Non-metal atoms through monolayer 1H-WSe₂ with one Se vacancy in the upper face (the atom changes)", "H atoms through openings in monolayer 1H-WSe₂ (the opening changes)", "H atoms through sheets with one chalcogen vacancy in the upper face (the sheet changes)"], "method": "Plane-wave PAW DFT in VASP 6.6.1, with Gaussian smearing of 0.01 eV, and a correction of the energy for the cell's dipole. Structures, and every value that names no other method, are from r²SCAN+rVV10 on Γ alone, at its own lattice constant. Structures, paths and vibrations are on quicker settings (450 eV, coarser grids and softer datasets), and the values under energies are single points at 500 eV. At each minimum and top the next lower total moment was tried too. So was the next higher, if the free guest and the empty sheet have that much, if moments were opposed, or if the gap for turning a spin was under 1.2 eV. Where a low-lying state had two or more unpaired electrons on separate atoms, one start with those opposed was tried as well. The values of HSE06+D3(BJ), rev-vdW-DF2, RPBE+D3(0) are single points at those structures, from r²SCAN+rVV10's lowest spin state and any of another total within 0.4 eV, and not their own minima or saddles. D3 is added by the library dftd3, with no three-body term. Each value under energies includes the change that r²SCAN+rVV10 gave on a shifted 2×2 k-mesh. The periodic cell is neutral, with one guest, and the sheet free-standing, with no substrate or field. Spin is collinear, with no spin–orbit coupling. Energies are static, with no zero-point or thermal terms, except where they say so.", "search": "The learned potential PET-MAD-S 1.6 proposed the structures: it dropped the atom on up to ten spots of each face (or of one, where they're alike) and put it at 16 random places in the sheet, all within 2.5 Å of the defect's middle, and relaxed 8 ways through, of which 1 had its minima relaxed in DFT. The minima and tops given here were then relaxed in r²SCAN+rVV10, with every atom free and the cell fixed, by our own optimiser. A hop's images were roughly relaxed across it, each with a spring to its proposed place, and its saddle was then converged with no spring. A saddle's order was tested only in the guest's own vibrations. The atom was also dropped into the widest channel in r²SCAN+rVV10 itself, and straight over the potential's best landing if that lay within the sheet and no other drop had reached it. The path is the lowest over all those hops, which may be joined through copies by symmetry. Hops that looked far lower than the highest weren't climbed. No path was tried on which the atom stays behind in place of one of the sheet's, or carries one away, so a lower route may exist.", "lab_check": "This kind missed its only measured barrier: r²SCAN+rVV10 gives 4.2 eV for H through flat graphene, four times the 1.0 eV that one lab infers for it (Sun et al., arXiv:1912.09220), perhaps of another process. H's binding to graphene is within 3% of a value inferred from its lifetime on graphite, and Si's bond in graphene's vacancy within 4% of its imaged length. Six of seven observed sites or moments are right. The exception is H on h-BN, which is seen on B in a thin film, and here rests unbonded. Nothing is checked for the chalcogenides, or for a barrier at a defect.", "known_errors": "The search can miss a lower path or minimum. Two random cases that were searched again, harder and from another seed, gave the same within 1 meV, which is too few to say how often. The cell's size is still untested for atoms. The other functionals are at the main one's lattice constant, so part of their spread is strain. In graphene and h-BN, RPBE gains about 0.8 eV for each Å by which the sheet's bonds lengthen in all, which can be most of a low barrier, and rev-vdW-DF2 a third of that. ", "definitions": "A minimum counts if the guest has pulled none of the sheet's atoms from its place and lies within 3.3 Å of the defect's axis, or else only where no other was found. A landing is the lowest such one that an atom dropped from that side relaxed into, which can lie within the sheet, or any lower one on the paths at over 2.2 Å from the middle on that side, if the way from there has the same top. A barrier is the path's top over that landing, so it leaves out the energy to get away again afterwards. The binding energy is the free atom's and the empty sheet's, less that of the deepest minimum that counts, which needn't lie on the path. A height is over the sheet's middle plane, as that lies about the atom.", "empty_sheet": {"cell": "W27Se53", "lattice_constant_A": 3.304, "faces_are_alike": false, "widest_straight_channel_radius_to_the_nuclei_A": 1.82, "cell_moment_muB": 0, "gap_between_the_cells_levels_at_Γ_eV": {"r²SCAN+rVV10": 1.35, "HSE06+D3(BJ)": 1.74}, "about": "It was relaxed from the lowest form that an earlier search, in our DFT code, had found from starts near the plain cut. One whose atoms have hopped to other sites could be lower.", "largest_move_as_the_opening_relaxed_A": 0.2}, "free_atom_moment_muB": {"r²SCAN+rVV10": 1.0, "HSE06+D3(BJ)": 1.0, "rev-vdW-DF2": 1.0, "RPBE+D3(0)": 1.0}, "outcome": "The highest hop stays outside the sheet, on one face, so the crossing itself is easier than the barrier.", "energies": {"barrier_from_above_eV": {"r²SCAN+rVV10": 2.43, "HSE06+D3(BJ)": 2.53, "rev-vdW-DF2": 2.33, "RPBE+D3(0)": 2.33}, "barrier_from_below_eV": {"r²SCAN+rVV10": 0.29, "HSE06+D3(BJ)": 0.39, "rev-vdW-DF2": 0.22, "RPBE+D3(0)": 0.18}, "binding_energy_eV": {"r²SCAN+rVV10": 2.6, "HSE06+D3(BJ)": 2.69, "rev-vdW-DF2": 2.58, "RPBE+D3(0)": 2.46}, "top_over_the_free_atom_eV": {"r²SCAN+rVV10": -0.18, "HSE06+D3(BJ)": -0.16, "rev-vdW-DF2": -0.25, "RPBE+D3(0)": -0.13}, "deepest_minimum_over_half_a_molecule_of_H₂_eV": {"r²SCAN+rVV10": -0.28, "HSE06+D3(BJ)": -0.43, "rev-vdW-DF2": -0.16, "RPBE+D3(0)": -0.18}, "top_over_half_a_molecule_of_H₂_eV": {"r²SCAN+rVV10": 2.15, "HSE06+D3(BJ)": 2.1, "rev-vdW-DF2": 2.17, "RPBE+D3(0)": 2.15}, "deepest_minimum_over_an_adatom_on_the_perfect_sheet_eV": {"r²SCAN+rVV10": -2.23, "HSE06+D3(BJ)": -2.39, "rev-vdW-DF2": -2.09, "RPBE+D3(0)": -2.09}, "top_over_an_adatom_on_the_perfect_sheet_eV": {"r²SCAN+rVV10": 0.2, "HSE06+D3(BJ)": 0.14, "rev-vdW-DF2": 0.24, "RPBE+D3(0)": 0.25}}, "agreement": {"barrier_from_above": "The 4 functionals span 0.20 eV (8% of r²SCAN+rVV10's value), and agree on the sign.", "binding_energy": "The 4 functionals span 0.23 eV (9% of r²SCAN+rVV10's value), and agree on the sign.", "top_over_the_free_atom": "The 4 functionals span 0.12 eV (67% of r²SCAN+rVV10's value), and agree on the sign."}, "the_guest's_vibrations_per_cm": {"about": "Harmonic, and negative where imaginary. The sheet is held still, so the top's lowest, which is taken as the one along the path, can be real. Those under about 100, or 200 for H, are within the noise.", "at_the_landing_from_above": [381, 1175, 1197], "at_the_top": [-141, 351, 2214]}, "what_zero_point_energy_would_add_to_the_barrier_eV": -0.01, "rates": {"about": "Passages a second of an atom at the upper landing, by harmonic transition-state theory with no tunnelling: the prefactor times exp(−barrier/kT). The prefactor has only the guest's own vibrations and zero-point energy, with the sheet held still and soft or imaginary modes taken as at least 50 cm⁻¹, so it's rough, by a factor of ten or more. It leaves out getting away on the far side, and the atom's leaving, pairing or etching the sheet by easier ways.", "at_25_C": {"log10_of_the_prefactor_per_s": 13.0, "log10_of_the_rate_per_s": {"r²SCAN+rVV10": -28.1, "HSE06+D3(BJ)": -29.8, "rev-vdW-DF2": -26.4, "RPBE+D3(0)": -26.4}, "spread_in_decades": 3.4}, "at_400_C": {"log10_of_the_prefactor_per_s": 13.2, "log10_of_the_rate_per_s": {"r²SCAN+rVV10": -5.0, "HSE06+D3(BJ)": -5.8, "rev-vdW-DF2": -4.3, "RPBE+D3(0)": -4.3}, "spread_in_decades": 1.5}}, "landing_from_above": {"height_A": 0.97, "nearest_neighbours_A": {"W": [1.91, 1.91]}, "moment_in_the_guest's_paw_sphere_muB": 0.0, "guest_bader_charge_e": -0.41, "largest_move_of_a_sheet_atom_A": 0.16, "cell_moment_muB": {"r²SCAN+rVV10": 1.0, "HSE06+D3(BJ)": 1.0, "rev-vdW-DF2": 1.0, "RPBE+D3(0)": 1.0}, "gap_between_the_cells_levels_at_Γ_eV": {"r²SCAN+rVV10": 0.69, "HSE06+D3(BJ)": 1.19}}, "landing_from_below": {"height_A": -3.09, "nearest_neighbours_A": {"Se": [1.5]}, "moment_in_the_guest's_paw_sphere_muB": 0.0, "guest_bader_charge_e": -0.02, "largest_move_of_a_sheet_atom_A": 0.24, "cell_moment_muB": {"r²SCAN+rVV10": 1.0, "HSE06+D3(BJ)": 1.0, "rev-vdW-DF2": 1.0, "RPBE+D3(0)": 1.0}, "largest_opposed_moments_in_the_atoms'_spheres_muB": {"r²SCAN+rVV10": [0.44, -0.1], "HSE06+D3(BJ)": [0.5, -0.17]}, "gap_between_the_cells_levels_at_Γ_eV": {"r²SCAN+rVV10": 0.61, "HSE06+D3(BJ)": 1.11}}, "top_of_the_path": {"height_A": -2.76, "nearest_neighbours_A": {"Se": [1.48]}, "moment_in_the_guest's_paw_sphere_muB": 0.0, "guest_bader_charge_e": 0.01, "largest_move_of_a_sheet_atom_A": 0.23, "cell_moment_muB": {"r²SCAN+rVV10": 1.0, "HSE06+D3(BJ)": 1.0, "rev-vdW-DF2": 1.0, "RPBE+D3(0)": 1.0}, "largest_opposed_moments_in_the_atoms'_spheres_muB": {"HSE06+D3(BJ)": [0.48, -0.09]}, "gap_between_the_cells_levels_at_Γ_eV": {"r²SCAN+rVV10": 0.59, "HSE06+D3(BJ)": 1.04}, "energy_of_deforming_the_sheet_alone_eV": 0.54}, "path": {"about": "From above to below, in r²SCAN+rVV10 on the quicker settings and the coarser mesh. Energies count from the landing from above, and the images' include the smearing's entropy. Images are only roughly relaxed, on springs, and can lie a few per cent over a saddle. Of two humps in a hop that mirror each other only one was climbed.", "steps": [{"minimum_eV": 0.0, "height_A": 0.97, "nearest_neighbours_A": {"W": [1.91, 1.91]}}, {"hop": "climbed", "top_eV": "at one of its ends", "images_height_A": [0.97, 0.94, 0.9, 0.88, 0.84], "images_eV": [0.0, 0.01, 0.01, 0.01, 0.01], "images_cell_moment_muB": [1.0, 1.0, 1.0, 1.0, 1.0]}, {"minimum_eV": 0.01, "height_A": 0.85, "nearest_neighbours_A": {"W": [2.0, 2.05, 2.06]}}, {"hop": "climbed", "top_eV": 2.31, "images_height_A": [0.84, 0.94, 0.8, 0.38, -0.07, -0.59, -1.1, -1.48, -1.83, -1.9], "images_eV": [0.01, 0.04, 0.37, 0.89, 0.92, 1.36, 2.08, 2.31, 2.13, 2.06], "images_cell_moment_muB": [1.0, 1.0, 1.0, 1.0, 1.0, 1.0, 1.0, 1.0, 1.0, 1.0]}, {"minimum_eV": 2.06, "height_A": -1.9, "nearest_neighbours_A": {"Se": [1.75], "W": [1.78]}}, {"hop": "climbed", "top_eV": 2.43, "images_height_A": [-1.9, -2.28, -2.76, -2.94, -3.09], "images_eV": [2.06, 2.35, 2.43, 2.28, 2.12], "images_cell_moment_muB": [1.0, 1.0, 1.0, 1.0, 1.0]}, {"minimum_eV": 2.12, "height_A": -3.09, "nearest_neighbours_A": {"Se": [1.5]}}], "crosses_this_far_from_the_axis_A": 1.7}, "structures": {"about": "Cartesian positions in Å, from r²SCAN+rVV10, of the guest and then of 24 of the sheet's atoms about its way.", "cell": [[14.869, 8.585, 0.0], [-14.869, 8.585, 0.0], [0.0, 0.0, 17.0]], "empty": ["W 3.27 -1.89 -0.04", "W 1.53 0.89 -0.10", "Se 3.18 0.00 1.61", "Se 3.29 0.02 -1.70", "W -1.53 0.89 -0.10", "Se 0.00 0.00 -1.87", "Se -1.59 2.75 1.61", "Se -1.66 2.84 -1.70", "W 0.00 3.77 -0.04", "Se 1.59 2.75 1.61", "Se 1.66 2.84 -1.70", "W -1.64 -4.75 0.00", "Se 0.00 -5.70 1.68", "Se 0.00 -5.73 -1.65", "W -3.27 -1.89 -0.04", "Se -1.59 -2.76 1.61", "Se -1.62 -2.86 -1.70", "W 1.64 -4.75 0.00", "W 0.00 -1.77 -0.10", "Se 1.59 -2.76 1.61", "Se 1.62 -2.86 -1.70", "W -4.93 0.96 0.00", "Se -3.18 0.00 1.61", "Se -3.29 0.02 -1.70"], "landing_from_above": ["H -0.35 -0.20 0.93", "W 3.28 -1.88 -0.03", "W 1.66 0.96 -0.15", "Se 3.22 0.03 1.61", "Se 3.34 0.00 -1.74", "W -1.60 0.85 -0.06", "Se 0.02 0.01 -1.80", "Se -1.60 2.75 1.62", "Se -1.66 2.82 -1.67", "W 0.01 3.78 -0.03", "Se 1.63 2.78 1.61", "Se 1.67 2.90 -1.74", "W -1.65 -4.75 0.01", "Se 0.00 -5.70 1.68", "Se 0.00 -5.72 -1.64", "W -3.29 -1.90 -0.03", "Se -1.64 -2.80 1.65", "Se -1.64 -2.87 -1.69", "W 1.63 -4.74 0.02", "W -0.07 -1.81 -0.06", "Se 1.58 -2.76 1.62", "Se 1.62 -2.85 -1.67", "W -4.93 0.95 0.01", "Se -3.24 -0.02 1.65", "Se -3.30 0.01 -1.70"], "landing_from_below": ["H 0.00 -0.08 -3.14", "W 3.29 -1.88 -0.04", "W 1.72 0.91 -0.13", "Se 3.24 -0.01 1.63", "Se 3.37 0.00 -1.75", "W -1.72 0.91 -0.13", "Se 0.00 0.03 -1.64", "Se -1.62 2.75 1.60", "Se -1.67 2.89 -1.72", "W 0.00 3.77 -0.04", "Se 1.62 2.75 1.60", "Se 1.67 2.88 -1.72", "W -1.65 -4.74 0.01", "Se 0.00 -5.70 1.68", "Se 0.00 -5.72 -1.63", "W -3.29 -1.88 -0.04", "Se -1.61 -2.76 1.63", "Se -1.64 -2.87 -1.70", "W 1.65 -4.74 0.01", "W 0.00 -1.84 -0.08", "Se 1.61 -2.76 1.63", "Se 1.64 -2.87 -1.70", "W -4.95 0.94 -0.01", "Se -3.24 -0.01 1.63", "Se -3.37 0.00 -1.75"], "top_of_the_path": ["H -0.26 -1.03 -2.82", "W 3.31 -1.89 -0.04", "W 1.65 0.77 -0.15", "Se 3.22 -0.01 1.63", "Se 3.38 -0.01 -1.75", "W -1.67 0.85 -0.18", "Se -0.04 0.19 -2.00", "Se -1.62 2.71 1.57", "Se -1.70 2.88 -1.72", "W -0.01 3.76 -0.05", "Se 1.60 2.68 1.56", "Se 1.69 2.83 -1.69", "W -1.63 -4.74 0.02", "Se 0.00 -5.69 1.69", "Se 0.00 -5.72 -1.63", "W -3.30 -1.88 -0.05", "Se -1.57 -2.71 1.60", "Se -1.61 -2.84 -1.66", "W 1.64 -4.73 0.01", "W 0.05 -1.66 -0.08", "Se 1.59 -2.72 1.62", "Se 1.63 -2.84 -1.68", "W -4.95 0.95 -0.01", "Se -3.22 0.01 1.61", "Se -3.39 -0.01 -1.76"]}, "run_times": ["r²SCAN+rVV10 relaxations of the perfect sheet's unit in VASP, at eight lattice constants (3 atoms): 619 s on 32 vCPUs (AMD EPYC).", "r²SCAN+rVV10 relaxation in VASP, with any trials of other spin states, 11 runs (80 to 81 atoms): 667 to 8,329 s each on 32 vCPUs (AMD EPYC, Intel Xeon).", "a search for resting places and paths, by the learned potential PET-MAD-S 1.6 (81 atoms): 570 s on 8 vCPUs (AMD EPYC).", "r²SCAN+rVV10 relaxation of one image across its path, in VASP, 14 runs (81 atoms): 1,606 to 13,424 s each on 16 vCPUs (AMD EPYC, Intel Xeon).", "r²SCAN+rVV10 search for a saddle in VASP, with the guest's vibrations and any trials of other spin states there, 2 runs (81 atoms): 6,434 to 19,890 s each on 32 vCPUs (AMD EPYC, Intel Xeon).", "single points in VASP, with any trials of other spin states, by r²SCAN+rVV10, rev-vdW-DF2, RPBE+D3(0), 4 runs (80 to 81 atoms): 4,958 to 21,173 s each on 16 vCPUs (AMD EPYC).", "single points in VASP, with any trials of other spin states, by r²SCAN+rVV10, HSE06+D3(BJ), 4 runs (80 to 81 atoms): 3,101 to 9,192 s each on 32 vCPUs (AMD EPYC, Intel Xeon).", "single points in VASP, with any trials of other spin states, by r²SCAN+rVV10 (80 atoms): 2,155 s on 16 vCPUs (Intel Xeon).", "the guest's vibrations by finite differences, in r²SCAN+rVV10, in VASP (81 atoms): 3,608 s on 16 vCPUs (AMD EPYC).", "single points in VASP, with any trials of other spin states, by r²SCAN+rVV10, rev-vdW-DF2, RPBE+D3(0), 2 runs (1 to 2 atoms): 279 to 470 s each on 8 vCPUs (AMD EPYC).", "single points in VASP, with any trials of other spin states, by r²SCAN+rVV10, HSE06+D3(BJ), 2 runs (1 to 2 atoms): 165 to 355 s each on 8 vCPUs (AMD EPYC).", "single points in VASP, with any trials of other spin states, by r²SCAN+rVV10 (1 atoms): 94 s on 8 vCPUs (AMD EPYC).", "r²SCAN+rVV10 relaxation in VASP, with any trials of other spin states (2 atoms): 126 s on 8 vCPUs (AMD EPYC)."]}